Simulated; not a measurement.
{"material": "YH₂ on 6H-SiC(0001)", "family": "contacts to silicon carbide", "design": {"semiconductor": "6H-SiC", "face": "(0001)", "contact": "YH2"}, "name": "YH₂ on 6H-SiC(0001)", "semiconductor": "6H-SiC", "semiconductor_face": "(0001)", "contact": "YH2", "contact_structure": "relaxed from COD 9009050", "contact_space_group": "Fm-3m", "spin": "none, so any magnetic order is left out", "terminating_element": null, "segregated_element": null, "method": "Periodic cells of alternating semiconductor and contact, each with two interfaces and its own orientation of the contact, which takes the strain. The learned potential PET-MAD chose each cell's endings and arrangement. Our DFT code then relaxed all but the semiconductor's middle in r²SCAN (PAW, 480 eV). A barrier joins r²SCAN's Fermi level to the bulk's HSE06 band edges through the electrostatic potential in that middle, with spin–orbit coupling in the valence edge. It is the named face's, and the interface energy is the mean of that face's and the opposite one's. The interface energy is against the bulk semiconductor and the strained contact, whose strain energy is the learned potential's, at the chemical potentials given, which are in the middle of any range that is left free, and against the pure element for any added atoms. That with no reservoir has each cell at the potentials that favour it least, of those that the two crystals allow. A relaxation has settled once its forces are under 0.12 eV/Å and the next step promises under 0.03 eV, or once they are under 0.35 eV/Å and two steps have gained under 0.03 eV.", "check_against_measurements": {"summary": "This method failed its comparison with measurements on such contacts. Against 8 published barriers of cleanly laid or reacted contacts on bare 6H-SiC, it was 0.39 eV off (root mean square), and 0.18 eV too high on average. Seven more, on oxygen-covered 3C-SiC, were 0.71 eV too low. Over all 15, the difference between two contacts was 0.51 eV off, which is worse than the 0.41 eV of predicting none, and had the right sign in only 12 of 23 pairs that differ by 0.2 eV or more. Most compounds, and interface energies, are unchecked. The calculated gaps are 0.11 to 0.14 eV under the measured ones in Hara's thesis (Kyoto University). So these values are this method's, and aren't known to be a real contact's.", "properties": {}}, "notes": ["with one cell, the barrier is that of the arrangement found, and another search could give a different one", "on this polar face the barrier is rough, as the potential's slope in the semiconductor's middle is followed in a straight line to the face", "every interface is clean and at 0 K; the search lets the outer 3 to 4 Å of each crystal mix, which for a reactive metal can take up most or all of the contact, as that may be only 11 Å thick", "the search is short and can miss the lowest arrangement, and the barriers have no image lowering or band bending", "the k-mesh is shifted to leave out the zone's centre, so states at a band's very edge aren't sampled; a negative barrier means that the Fermi level lies in the band, and its size is rough", "VASP supplied the band edges' small steps from the k-mesh to the true extrema, and the spin–orbit shift", "the search could add or remove outer atoms, so the element that meets the contact needn't be the one that usually ends this face"], "electron_barrier_eV": 0.76, "hole_barrier_eV": 2.15, "hse06_band_gap_eV": 2.91, "interface_energy_J_per_m2": 1.52, "interface_energy_with_no_reservoir_J_per_m2": 1.76, "values_are": "means over the cells", "cells_without_a_result": 0, "barrier_standard_error_eV": 0.27, "barrier_standard_error_is": "from the 0.27 eV by which such a contact's cells usually scatter", "chemical_potentials_against_the_elements_eV": {"Si": -0.36, "C": -0.36, "Y": -1.22, "H": -0.61}, "cells": [{"contact_face": "(100)", "contact_strains_percent": [2.5, -1.4], "area_angstrom2": 41.0, "formula": "C45H28Si45Y15", "electron_barrier_eV": 0.76, "hole_barrier_eV": 2.15, "interface_energy_J_per_m2": 1.52, "rough_electron_barrier_at_the_opposite_face_eV": 1.56, "k_mesh": [6, 4, 1], "largest_force_eV_per_angstrom": 0.111, "relaxation_settled": true, "thickest_mixed_layer_angstrom": 0.0, "contact_atoms": 43, "contact_atoms_over_3.6_angstrom_from_the_semiconductors": 28, "structure_from_the_learned_potential": {"lattice_angstrom": [[0.0, 5.329, 0.0], [-7.692, -2.664, 0.0], [-2.457, -2.038, 35.697]], "species": ["H", "H", "H", "H", "H", "H", "H", "Y", "Y", "Y", "C", "C", "C", "C", "C", "Si", "Si", "Si", "Si", "Si", "C", "C", "C", "C", "C", "Si", "Si", "Si", "Si", "Si", "C", "C", "C", "C", "C", "Si", "Si", "Si", "Si", "Si", "C", "C", "C", "C", "C", "Si", "Si", "Si", "Si", "Si", "C", "C", "C", "C", "C", "Si", "Si", "Si", "Si", "Si", "C", "C", "C", "C", "C", "Si", "Si", "Si", "Si", "Si", "C", "C", "C", "C", "C", "Si", "Si", "Si", "Si", "Si", "C", "C", "C", "C", "C", "Si", "Si", "Si", "Si", "Si", "C", "C", "C", "C", "C", "Si", "Si", "Si", "Si", "Si", "H", "H", "Y", "Y", "Y", "H", "H", "H", "H", "H", "H", "H", "Y", "Y", "Y", "H", "H", "H", "H", "H", "H", "Y", "Y", "Y", "H", "H", "H", "H", "H", "H", "Y", "Y", "Y"], "cartesian_positions_angstrom": [[-3.067, 2.659, -14.824], [-6.926, -1.518, -13.661], [-6.928, 1.148, -13.66], [-4.408, 1.024, -13.617], [-1.755, 1.023, -13.615], [-1.723, 3.819, -13.448], [-4.439, -1.512, -13.448], [-3.077, 2.306, -12.37], [-0.371, -0.111, -12.238], [-5.785, -0.112, -12.239], [-7.668, 0.916, -10.462], [-6.181, -1.748, -10.461], [-4.576, 0.889, -10.411], [-1.58, 0.888, -10.411], [-3.078, 3.496, -10.328], [-6.124, 1.815, -9.813], [-0.033, 1.815, -9.813], [-4.585, -0.918, -9.764], [-1.572, 4.41, -9.764], [-3.078, 1.726, -9.666], [-6.152, 1.785, -7.898], [-0.003, 1.785, -7.897], [-1.532, 4.438, -7.867], [-4.624, -0.891, -7.867], [-3.078, 1.763, -7.807], [-6.16, 0.009, -7.26], [-7.687, -2.656, -7.26], [-1.53, 2.663, -7.229], [-4.626, 2.663, -7.23], [-3.078, -0.018, -7.219], [-6.156, 0.003, -5.356], [-3.078, -0.007, -5.332], [-4.621, 2.665, -5.339], [0.0, 0.003, -5.357], [-1.535, 2.665, -5.339], [0.003, 1.776, -4.724], [-4.621, -0.888, -4.721], [-6.158, 1.776, -4.724], [-1.534, 4.441, -4.721], [-3.078, 1.776, -4.722], [0.0, 1.776, -2.831], [-4.615, -0.888, -2.831], [-6.153, 1.776, -2.831], [-1.538, 4.441, -2.831], [-3.077, 1.776, -2.831], [-1.538, 0.888, -2.204], [-6.153, -1.776, -2.204], [0.0, 3.553, -2.204], [-3.077, 3.553, -2.204], [-4.615, 0.888, -2.204], [-1.538, 0.888, -0.317], [-6.153, -1.776, -0.317], [0.0, 3.553, -0.317], [-3.077, 3.553, -0.317], [-4.615, 0.888, -0.317], [-6.153, 0.0, 0.314], [-3.077, 0.0, 0.314], [-4.615, 2.664, 0.314], [0.0, 0.0, 0.314], [-1.538, 2.664, 0.314], [-6.153, 0.0, 2.206], [-3.077, 0.0, 2.206], [-4.615, 2.664, 2.206], [0.0, 0.0, 2.206], [-1.538, 2.664, 2.206], [-1.538, 0.888, 2.831], [-6.153, -1.776, 2.831], [0.0, 3.553, 2.831], [-3.077, 3.553, 2.831], [-4.615, 0.888, 2.831], [-1.536, 0.891, 4.727], [-6.155, -1.778, 4.726], [0.001, 3.55, 4.726], [-3.077, 3.555, 4.723], [-4.616, 0.889, 4.725], [0.004, 1.775, 5.353], [-4.618, -0.888, 5.34], [-6.155, 1.775, 5.347], [-1.536, 4.442, 5.337], [-3.078, 1.779, 5.343], [-4.619, -0.888, 7.234], [-1.535, 4.443, 7.233], [-3.08, 1.779, 7.241], [-6.158, 1.775, 7.25], [-7.684, -0.888, 7.264], [-3.079, -0.011, 7.841], [-1.54, 2.675, 7.843], [-4.628, 2.671, 7.858], [-0.004, 5.318, 7.878], [-6.134, 0.008, 7.88], [-3.083, -0.015, 9.726], [-4.629, 2.668, 9.76], [-1.543, 2.677, 9.765], [-0.016, 5.324, 9.806], [-6.127, 0.014, 9.809], [-3.09, 1.754, 10.232], [-7.68, -0.874, 10.25], [-1.592, 4.448, 10.468], [-4.571, -0.907, 10.468], [-6.155, 1.804, 10.483], [-3.078, 1.601, 11.775], [-7.612, -0.81, 11.806], [-5.682, 0.297, 13.043], [-0.347, 0.133, 13.017], [-2.945, 3.212, 13.139], [-0.347, 3.3, 13.29], [-4.28, 1.706, 14.191], [-1.712, 1.639, 14.229], [-4.282, -0.889, 14.313], [-6.842, -1.058, 14.306], [-6.743, 1.755, 14.413], [-1.74, 4.484, 14.408], [-0.413, 3.042, 15.568], [-5.523, 3.056, 15.628], [-3.004, 0.432, 15.626], [-4.278, 1.732, 16.929], [-1.686, 4.403, 16.894], [-6.822, -0.929, 16.904], [-6.828, 1.708, 16.917], [-4.266, -0.914, 16.93], [-1.687, 1.744, 16.886], [-0.426, 0.401, 18.189], [-5.546, 0.386, 18.236], [-2.959, 3.074, 18.193], [-4.258, -0.988, 19.508], [-1.688, 1.742, 19.514], [-6.866, 1.771, 19.462], [-6.826, -0.988, 19.507], [-4.217, 1.776, 19.461], [-1.699, 4.404, 19.517], [-0.366, 3.068, 20.781], [-5.536, 2.956, 20.82], [-3.025, 0.406, 20.78]]}, "structure_relaxed_in_r2scan": {"lattice_angstrom": [[0.0, 5.329, 0.0], [-7.692, -2.664, 0.0], [-2.448, -2.031, 35.728]], "species": ["H", "H", "H", "H", "H", "H", "H", "Y", "Y", "Y", "C", "C", "C", "C", "C", "Si", "Si", "Si", "Si", "Si", "C", "C", "C", "C", "C", "Si", "Si", "Si", "Si", "Si", "C", "C", "C", "C", "C", "Si", "Si", "Si", "Si", "Si", "C", "C", "C", "C", "C", "Si", "Si", "Si", "Si", "Si", "C", "C", "C", "C", "C", "Si", "Si", "Si", "Si", "Si", "C", "C", "C", "C", "C", "Si", "Si", "Si", "Si", "Si", "C", "C", "C", "C", "C", "Si", "Si", "Si", "Si", "Si", "C", "C", "C", "C", "C", "Si", "Si", "Si", "Si", "Si", "C", "C", "C", "C", "C", "Si", "Si", "Si", "Si", "Si", "H", "H", "Y", "Y", "Y", "H", "H", "H", "H", "H", "H", "H", "Y", "Y", "Y", "H", "H", "H", "H", "H", "H", "Y", "Y", "Y", "H", "H", "H", "H", "H", "H", "Y", "Y", "Y"], "cartesian_positions_angstrom": [[-3.075, 2.584, -14.809], [-6.935, -1.511, -13.64], [-6.921, 1.157, -13.642], [-4.431, 1.032, -13.587], [-1.737, 1.028, -13.586], [-1.722, 3.805, -13.436], [-4.438, -1.52, -13.439], [-3.082, 2.288, -12.347], [-0.37, -0.119, -12.224], [-5.797, -0.116, -12.22], [-7.665, 0.903, -10.47], [-6.18, -1.762, -10.472], [-4.574, 0.898, -10.425], [-1.58, 0.898, -10.424], [-3.076, 3.506, -10.33], [-6.124, 1.806, -9.808], [-0.03, 1.806, -9.809], [-4.578, -0.912, -9.771], [-1.575, 4.416, -9.769], [-3.076, 1.738, -9.666], [-6.15, 1.785, -7.894], [-0.002, 1.785, -7.894], [-1.53, 4.441, -7.872], [-4.623, -0.887, -7.873], [-3.076, 1.767, -7.812], [-6.157, 0.008, -7.258], [-7.687, -2.656, -7.258], [-1.529, 2.666, -7.233], [-4.624, 2.667, -7.233], [-3.076, -0.013, -7.226], [-6.154, 0.004, -5.353], [-3.076, -0.007, -5.336], [-4.619, 2.666, -5.34], [0.002, 0.004, -5.353], [-1.534, 2.666, -5.34], [0.003, 1.778, -4.723], [-4.619, -0.888, -4.721], [-6.156, 1.778, -4.723], [-1.534, 4.442, -4.721], [-3.076, 1.776, -4.723], [0.0, 1.776, -2.831], [-4.615, -0.888, -2.831], [-6.153, 1.776, -2.831], [-1.538, 4.441, -2.831], [-3.077, 1.776, -2.831], [-1.538, 0.888, -2.204], [-6.153, -1.776, -2.204], [0.0, 3.553, -2.204], [-3.077, 3.553, -2.204], [-4.615, 0.888, -2.204], [-1.538, 0.888, -0.317], [-6.153, -1.776, -0.317], [0.0, 3.553, -0.317], [-3.077, 3.553, -0.317], [-4.615, 0.888, -0.317], [-6.153, 0.0, 0.314], [-3.077, 0.0, 0.314], [-4.615, 2.664, 0.314], [0.0, 0.0, 0.314], [-1.538, 2.664, 0.314], [-6.153, 0.0, 2.206], [-3.077, 0.0, 2.206], [-4.615, 2.664, 2.206], [0.0, 0.0, 2.206], [-1.538, 2.664, 2.206], [-1.538, 0.888, 2.831], [-6.153, -1.776, 2.831], [0.0, 3.553, 2.831], [-3.077, 3.553, 2.831], [-4.615, 0.888, 2.831], [-1.54, 0.887, 4.726], [-6.156, -1.779, 4.723], [-0.001, 3.55, 4.723], [-3.078, 3.553, 4.72], [-4.618, 0.887, 4.724], [-0.001, 1.774, 5.35], [-4.619, -0.891, 5.342], [-6.156, 1.774, 5.348], [-1.538, 4.438, 5.342], [-3.08, 1.778, 5.344], [-4.621, -0.892, 7.23], [-1.539, 4.437, 7.234], [-3.085, 1.778, 7.239], [-6.161, 1.774, 7.244], [-7.691, -0.893, 7.252], [-3.083, -0.012, 7.85], [-1.544, 2.669, 7.853], [-4.633, 2.67, 7.873], [-0.007, 5.315, 7.877], [-6.14, 0.003, 7.874], [-3.087, -0.018, 9.721], [-4.633, 2.662, 9.776], [-1.547, 2.667, 9.776], [-0.016, 5.318, 9.795], [-6.139, 0.0, 9.779], [-3.099, 1.741, 10.247], [-7.68, -0.884, 10.25], [-1.59, 4.452, 10.497], [-4.583, -0.9, 10.506], [-6.168, 1.782, 10.505], [-3.119, 1.539, 11.783], [-7.592, -0.811, 11.797], [-5.642, 0.346, 13.123], [-0.321, 0.14, 13.086], [-2.936, 3.217, 13.112], [-0.342, 3.303, 13.29], [-4.251, 1.733, 14.233], [-1.701, 1.658, 14.229], [-4.247, -0.894, 14.32], [-6.816, -1.041, 14.32], [-6.733, 1.784, 14.446], [-1.727, 4.486, 14.411], [-0.413, 3.058, 15.618], [-5.507, 3.074, 15.655], [-2.965, 0.436, 15.651], [-4.249, 1.752, 16.952], [-1.678, 4.407, 16.917], [-6.814, -0.937, 16.93], [-6.817, 1.734, 16.941], [-4.241, -0.916, 16.96], [-1.675, 1.741, 16.932], [-0.405, 0.406, 18.239], [-5.526, 0.402, 18.202], [-2.966, 3.079, 18.232], [-4.256, -0.971, 19.514], [-1.68, 1.748, 19.525], [-6.828, 1.769, 19.472], [-6.805, -0.975, 19.521], [-4.232, 1.774, 19.482], [-1.689, 4.412, 19.536], [-0.371, 3.078, 20.769], [-5.534, 2.974, 20.83], [-2.997, 0.414, 20.776]]}}], "notes_on_the_results": {"notes": ["the search could add or remove atoms at the chemical potentials given, as if from a reservoir, and the interface energy includes what that gained; had the two crystals been their only source, with pure elements left over, the same cells would give 1.76 J/m², or less if those elements reacted in turn"]}, "run_times": ["structure search with the learned potential PET-MAD, 2 runs (111 to 133 atoms): 666 to 667 s each on 16 vCPUs (AMD EPYC).", "r²SCAN relaxation in our DFT code (133 atoms): 130 s on 16 vCPUs (Intel Xeon).", "r²SCAN single point in our DFT code (133 atoms): 257 s on 16 vCPUs (Intel Xeon)."]}